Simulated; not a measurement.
{"material": "ZrO2 with Ge on 6.25% of the cation sites, as a (111) film at -2% biaxial strain", "series": ["Fluorite oxides with 2 Ge on cation sites, in a cell of 32 formula units, as a (111) film at -2% strain: the host changes", "ZrO2 with 2 X on cation sites, in a cell of 32 formula units, as a (111) film at -2% strain: the element X changes", "ZrO2 with 2 Ge on cation sites, in a cell of 32 formula units, as a (111) film: the strain changes", "ZrO2 with n Ge on cation sites, in a cell of 32 formula units, as a (111) film at -2% strain: the number n changes"], "method": "Plane-wave PAW DFT in our DFT code, with static nuclei, in a neutral periodic cell of 32 formula units, Zr30Ge2O64. Structures were searched with the learned potential PET-MAD, which also proposed the steps, and relaxed on r²SCAN+rVV10's forces at the k-point (¼, ¼, ¼). Values in r²SCAN, PBEsol and LDA are each relaxed again in that functional, on its own lattice, and HSE06's are single points on the r²SCAN+rVV10 structures. Energies, gaps and charges are taken on four k-points that include Γ, after a search for lower electronic states, which also tries spin in the main method, and in the others if the gap is narrow. A gap is between the last filled and the first empty level there, a defect's included. The smooth cutoff is centred at 570 eV, or 510 eV in HSE06. The film is a bulk cell with no surfaces, whose plane is held at this strain from the same composition's stress-free polar phase (positive is tensile). It can stretch and shear out of that plane. The polar phase's long axis is a, its polar and spacer layers alternate along b, and its polar axis is c. Space groups are those of the pure oxides. Each phase was tested for a plateau by relaxing its atoms further, towards 0.001 eV/Å, and then its cell if they moved, and any fall of over 0.5 meV per formula unit was kept. The cations are in one fixed quasi-random arrangement. Coordinations are Hoppe's effective ones, with their weighted bond lengths. The search for the tetragonal phase leans against forms in which Hf and Zr lose their eighth bond, and of two searches for a sevenfold phase, one that keeps it whole is preferred to one that half collapses. Each rival phase is clamped to the same plane, in the lowest of the orientations that fit it best. The polar phase has the film's named orientation, and is listed again in its own lowest one, which is the fair match for its rivals. Lattices are in the first one's axes. The orientations that are tried follow the pure phase's shape and symmetry, so with dopants or vacancies an untried one can lie lower. The other methods keep the main one's orientations, which needn't be their lowest, as the functionals differ in how far they favour a denser one. A phase that wasn't found may last in an orientation that fits less well. Two cells' levels are lined up by the mean electrostatic potential at their O atoms. There is no vibrational, surface or interface energy.", "known_errors": ["The checks against measurements give mean differences, for r²SCAN+rVV10 unless another method is named. Our marks were set beforehand. A value's is in brackets, and changes between compositions or stresses have to be within 50% of their size, with 80% going the right way.", "The polar phase's lattice constants, against measured ones of HfO2 with Ce, Y or Zr and of ZrO2: 0.6% off on 16 values (mark 1%). This met our marks.", "The HSE06 gap, against a film of Hf0.5Zr0.5O2: 6% too high on 1 value (mark 10%). This met our marks.", "The tetragonal phase's energy over the monoclinic's at 0 K, against the heats of that change in hot HfO2 and ZrO2: 28% too high on 2 values (mark 30%); the change is 98% off. This missed our marks.", "Whether the dopants with which one lab found a high remanent polarisation (Y, La, Sr, Ba, Nd, Sm and Er) favour polar over monoclinic HfO2, at 6.25%, more than those with a low one (Al, Ga, In, Mg, Co and Ni): 42 of 42 pairs go the right way. This met our marks. The order within either group wasn't tested.", "Which way HfO2's phases move with more Y, Sr, Ba, Mg or Ce, against experiment: 5 of 6 go the right way. This met our marks. The wrong one is Mg's.", "Other dopants weren't checked, nor the effects of vacancies or strain.", "VASP's r²SCAN+rVV10 differs by 6% on 23 energies (of 36 meV per formula unit on average).", "In undoped crystals, on 33 energies (of 47 meV per formula unit on average), the differences from the RPA are 6% for r²SCAN+rVV10, 33% for r²SCAN, 13% for PBEsol, 35% for LDA and 50% for HSE06.", "A doped cell's stress-free phases are searched twice, the second time harder. So a lower form may remain.", "Another quasi-random arrangement of the dopants changed 84 energies between phases by 24% on average, and 28 meV per formula unit at most."], "doubts": ["Some of these results are doubtful; see the notes after them."], "lowest_of_these": {"r²SCAN": "tetragonal"}, "phases": {"polar orthorhombic (Pca2₁)": {"search": "PET-MAD relaxed 17 starts, of which 14 kept this phase, and r²SCAN+rVV10 refined 1.", "r²SCAN": {"a_b_c_A": [5.287, 5.016, 5.054], "angles_deg": [88.4, 88.4, 88.5]}, "gap_eV": {"r²SCAN": 4.35}}, "monoclinic (P2₁/c)": {"search": "PET-MAD relaxed 18 starts, of which 18 kept this phase, and r²SCAN+rVV10 refined 2.", "r²SCAN": {"a_b_c_A": [5.068, 5.166, 5.382], "angles_deg": [83.5, 87.2, 89.3]}, "gap_eV": {"r²SCAN": 4.45}}, "antipolar orthorhombic (Pbca)": {"search": "PET-MAD relaxed 20 starts, of which 20 kept this phase, and r²SCAN+rVV10 refined 2.", "r²SCAN": {"a_b_c_A": [5.232, 5.051, 5.007], "angles_deg": [88.6, 89.5, 88.7]}, "gap_eV": {"r²SCAN": 3.91}}, "tetragonal (P4₂/nmc)": {"search": "PET-MAD relaxed 19 starts, of which 19 kept this phase, and r²SCAN+rVV10 refined 2.", "r²SCAN": {"a_b_c_A": [5.267, 5.068, 5.073], "angles_deg": [87.7, 88.4, 88.1]}, "gap_eV": {"r²SCAN": 4.69}}, "best-oriented polar": {"search": "PET-MAD relaxed 20 starts, of which 15 kept this phase, and r²SCAN+rVV10 refined 2."}, "non-polar orthorhombic (Pbcn)": {"not_found": "It wasn't found without stress, so it wasn't tried as a film."}}, "notes_on_the_results": {"doubts": ["The cell that is listed as the monoclinic phase is strongly distorted, and lies 44% of the way to the tetragonal phase.", "In LDA, the monoclinic phase distorted past our own limits for counting it as that phase. It ended 0.28 Å rms from the pure monoclinic phase, with 0 atoms over 0.7 Å from its sites, and 47% of the way to the tetragonal phase.", "In r²SCAN, the best-oriented polar phase relaxed to a structure nearer to the tetragonal phase. It ended 0.22 Å rms from the pure tetragonal phase, with 0 atoms over 0.7 Å from its sites, and 8% of the way to the antipolar phase."]}, "run_times": ["one phase's search with PET-MAD, and its r²SCAN+rVV10 relaxations in our DFT code, 5 runs (96 atoms): 198 to 346 s each on 4 vCPUs (AMD EPYC).", "one phase's search with PET-MAD, and its r²SCAN+rVV10 relaxations in our DFT code, 5 runs (96 atoms): 180 to 361 s each on 8 vCPUs (AMD EPYC).", "tighter r²SCAN+rVV10 relaxations of the phases in our DFT code, 6 runs (96 atoms): 83 to 191 s each on 8 vCPUs (AMD EPYC 9755, Intel Xeon).", "one phase's r²SCAN+rVV10 relaxations in our DFT code as a clamped film, with starts and steps from PET-MAD, 5 runs (96 atoms): 177 to 658 s each on 8 vCPUs (AMD EPYC).", "r²SCAN+rVV10 single points in our DFT code, with a search for lower electronic states and Bader charges (96 atoms): 1,400 s on 8 vCPUs (Intel Xeon).", "the phases, bands and saddle relaxed again in r²SCAN, in our DFT code, with steps from PET-MAD (96 atoms): 1,558 s on 8 vCPUs (Intel Xeon).", "tighter r²SCAN relaxations of the phases in our DFT code (96 atoms): 372 s on 8 vCPUs (Intel Xeon).", "r²SCAN single points in our DFT code, with a search for lower electronic states (96 atoms): 977 s on 8 vCPUs (Intel Xeon).", "the phases, bands and saddle relaxed again in PBEsol, in our DFT code, with steps from PET-MAD (96 atoms): 1,027 s on 8 vCPUs (Intel Xeon).", "tighter PBEsol relaxations of the phases in our DFT code (96 atoms): 422 s on 8 vCPUs (Intel Xeon).", "PBEsol single points in our DFT code, with a search for lower electronic states (96 atoms): 143 s on 8 vCPUs (Intel Xeon).", "the phases, bands and saddle relaxed again in LDA, in our DFT code, with steps from PET-MAD (96 atoms): 1,123 s on 8 vCPUs (Intel Xeon).", "tighter LDA relaxations of the phases in our DFT code (96 atoms): 125 s on 8 vCPUs (Intel Xeon).", "LDA single points in our DFT code, with a search for lower electronic states (96 atoms): 217 s on 8 vCPUs (Intel Xeon).", "HSE06 single points in our DFT code, with a search for lower electronic states (96 atoms): 2,056 s on 16 vCPUs (Intel Xeon).", "HSE06 single points in our DFT code, with a search for lower electronic states (96 atoms): 24 s on one H100."]}